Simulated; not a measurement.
{"series": "interstitial O in a stack of SiO₂ on the polar faces of 4H-SiC, by its depth at interface 2, the C face, (000-1), of 4H-SiC under SiO₂", "what_changes": "its depth, and with it the local bonds and strain, and the potential of any built-in field, which in a glass is an accident of this small cell", "about": "These values are gathered from the members' own records, and the series may have further members that aren't given here. A pair of members is compared in the methods that have both. The methods disagree on it if two put it in opposite orders, each by more than any stated margin, and it's otherwise too close to tell if one is within that margin. Signs are counted likewise. A percentage is null where the mean size is within the margin. Agreement between methods doesn't show that they're right.", "quantities": [{"quantity": "the formation energy of charge −2, in eV, with atoms exchanged with their elements and the Fermi level at the valence edge of 4H-SiC"}, {"quantity": "the level −1/−2, in eV over the valence edge of 4H-SiC", "methods_and_checks": ["Plane-wave PAW DFT, with waves that fade out about a cutoff of 510 eV and end at 561, the one k-point (¼, ¼, ¼) and 0.01 eV of Gaussian smearing. The meta-GGA r²SCAN and the screened hybrid HSE06 each relaxed all the atoms, at a fixed lattice. Each cell is a periodic stack of 200 to 350 atoms or so, and a charge's images are corrected for in a model of layered dielectrics. Each charge has the lowest form that a search found near that site with the charge kept at the defect. Where a level lies outside the stack's gap, one of its charges is only metastable, and may lie several eV over a form that gives its carrier to the bands. A layer's band edges are calculated apart, in the same functional on a k-mesh, and lined up by the potential at its inner atoms. They are the bulk material's, and lack a thin layer's confinement, though a monolayer's are those of the lone sheet. A crystal's have r²SCAN's shift from spin–orbit coupling, which nothing else has, and a glass's lie in the tails of its bands. Against 10 measured levels of dangling bonds at Si and SiC under SiO₂, HSE06 was 0.58 eV off on average (28% of the gap). That failed our check, as it did no better between like cases than predicting no change. On Si its +1/0 levels were on average 0.31 eV too low (28%), and its 0/−1 levels 0.13 eV too high (12%). On SiC those of a C adatom over a second-layer C, which may not be the measured centre, were 2.01 eV too high (62%). On the hollow site, which was tried afterwards, its +1/0 level was 0.43 eV too low (13%), and its 0/−1 level 0.92 eV too high (28%). Against 46 measured levels of main-group defects in bulk crystals, placed in the middle of such stacks' channels, HSE06 gave a value for 43, and was 0.13 eV off on average (7% of the gap). That missed our marks, but beat predicting no change between like cases. Against 24 measured levels of transition metals placed likewise, HSE06 was 0.18 eV off on average (13% of the gap). That passed our check. Against 9 measured levels in insulators, which are less surely assigned, HSE06 gave a value for 7, and was 0.54 eV off on average (8% of the insulator's calculated gap), mostly too low. That missed our marks, but beat predicting no change between like cases. Against 36 measured valence offsets at insulators, HSE06 was 0.73 eV off on average (36% of their size), mostly too low. That missed our marks, but beat predicting no change between like cases. HSE06's isotropic hyperfine couplings were a median of 22% from 9 measured ones. That missed our marks, but beat predicting no change between like cases."], "members": [{"member": "in charge −1, 5.5 Å into the amorphous SiO₂ from interface 2, the C face, (000-1), of 4H-SiC under SiO₂; in charge −2, 5.5 Å into the amorphous SiO₂ from interface 2, the C face, (000-1), of 4H-SiC under SiO₂ (started beside O270)", "note": "In HSE06 these atoms have left their sites in the clean stack, by up to 1.5 Å: in charge −1 and −2, Si195. The energies and levels of such a charge include that rearrangement. In HSE06's charge 0, −1 and −2 the defect's rebonding has left C7 short of a bond, about 7 Å away and 0.9 Å into the 4H-SiC from interface 2, the C face, (000-1), of 4H-SiC under SiO₂. In charge −1 an unpaired electron is centred there. A carrier on such an atom counts as staying at the defect, but the place given doesn't follow it there. In HSE06's charge 0 the added atom has displaced one of the stack's own, which leaves O259 as the interstitial. The place given is that one's, but the near atoms are centred on the added atom. In HSE06's charge −1 and −2 the added atom has pushed one of the stack's own over 2 Å away. The place given is the added atom's, and the trap may lie several Å from it. ", "HSE06": 2.23, "HISS": 2.63, "TASK": 1.85, "r²SCAN": 1.85}, {"member": "in charge −1, 3.6 Å into the amorphous SiO₂ from interface 2, the C face, (000-1), of 4H-SiC under SiO₂; in charge −2, 3.7 Å into the amorphous SiO₂ from interface 2, the C face, (000-1), of 4H-SiC under SiO₂ (started beside O262)", "note": "In HSE06's charge −1 and −2 the defect's rebonding has left C15 short of a bond, about 5 Å away and 1.0 Å into the 4H-SiC from interface 2, the C face, (000-1), of 4H-SiC under SiO₂. In charge −1 an unpaired electron is centred there. A carrier on such an atom counts as staying at the defect, but the place given and the model of the images don't follow it there. A cell of twice the area moves HSE06's energy of charge −2 by +0.30 eV, so the values aren't converged to better than that.", "HSE06": 2.21, "HISS": 2.64, "TASK": 1.8, "r²SCAN": 1.81}, {"member": "in charge −1, 1.2 Å into the amorphous SiO₂ from interface 2, the C face, (000-1), of 4H-SiC under SiO₂; in charge −2, 1.5 Å into the amorphous SiO₂ from interface 2, the C face, (000-1), of 4H-SiC under SiO₂ (started beside O275)", "note": "In HSE06 these two charges are never the lowest together. In HSE06 these atoms have left their sites in the clean stack, by up to 1.6 Å: in charge −1 and −2, O275. The energies and levels of such a charge include that rearrangement. In HSE06's charge −1 and −2 the defect's rebonding has left C7 short of a bond, about 5 Å away and 1.0 Å into the 4H-SiC from interface 2, the C face, (000-1), of 4H-SiC under SiO₂. In charge −1 an unpaired electron is centred there. A carrier on such an atom counts as staying at the defect, but the place given and the model of the images don't follow it there. In HSE06's charge 0, −1 and −2 the added atom has displaced one of the stack's own, which leaves O275 as the interstitial. A cell of twice the area moves HSE06's energy of charge −2 by +0.18 eV, so the values aren't converged to better than that."}, {"member": "in charge −1, 1.2 Å into the amorphous SiO₂ from interface 2, the C face, (000-1), of 4H-SiC under SiO₂; in charge −2, 1.5 Å into the amorphous SiO₂ from interface 2, the C face, (000-1), of 4H-SiC under SiO₂ (started beside O256)", "note": "In HSE06 these two charges are never the lowest together.", "HSE06": 2.71, "HISS": 3.17, "TASK": 2.38}, {"member": "in charge −1, 0.8 Å into the amorphous SiO₂ from interface 2, the C face, (000-1), of 4H-SiC under SiO₂; in charge −2, 0.8 Å into the amorphous SiO₂ from interface 2, the C face, (000-1), of 4H-SiC under SiO₂ (started beside C8)", "note": "In HSE06 these two charges are never the lowest together.", "HSE06": 2.73, "HISS": 3.25, "TASK": 2.71, "r²SCAN": 2.38}, {"member": "in charge −1, 2.2 Å into the 4H-SiC from interface 2, the C face, (000-1), of 4H-SiC under SiO₂; in charge −2, 2.2 Å into the 4H-SiC from interface 2, the C face, (000-1), of 4H-SiC under SiO₂ (started beside C35)", "note": "In HSE06 these two charges are never the lowest together. In HSE06 these atoms have left their sites in the clean stack, by up to 2.2 Å: in charge +2 and +1, C3. The energies and levels of such a charge include that rearrangement. In HSE06's charge +1, −1 and −2 one of the interface's own C–O bonds has broken (C3–O256), which takes up to two electrons. A level that breaks it may be the stack's own, and not the defect's. In HSE06's charge +2 and +1 the added atom has pushed one of the stack's own over 2 Å away. The place given is the added atom's, and the trap may lie several Å from it.", "HSE06": 2.96, "HISS": 3.44, "TASK": 2.65, "r²SCAN": 2.58}, {"member": "in charge −1, 4.8 Å into the 4H-SiC from interface 2, the C face, (000-1), of 4H-SiC under SiO₂; in charge −2, 4.4 Å into the 4H-SiC from interface 2, the C face, (000-1), of 4H-SiC under SiO₂ (started beside C69)", "note": "In HSE06 these two charges are never the lowest together.", "HISS": 2.47, "TASK": 1.74, "r²SCAN": 1.77}]}, {"quantity": "the formation energy of charge −1, in eV, with atoms exchanged with their elements and the Fermi level at the valence edge of 4H-SiC"}, {"quantity": "the level 0/−1, in eV over the valence edge of 4H-SiC", "methods_and_checks": ["Plane-wave PAW DFT, with waves that fade out about a cutoff of 510 eV and end at 561, the one k-point (¼, ¼, ¼) and 0.01 eV of Gaussian smearing. The meta-GGA r²SCAN and the screened hybrid HSE06 each relaxed all the atoms, at a fixed lattice. Each cell is a periodic stack of 200 to 350 atoms or so, and a charge's images are corrected for in a model of layered dielectrics. Each charge has the lowest form that a search found near that site with the charge kept at the defect. Where a level lies outside the stack's gap, one of its charges is only metastable, and may lie several eV over a form that gives its carrier to the bands. A layer's band edges are calculated apart, in the same functional on a k-mesh, and lined up by the potential at its inner atoms. They are the bulk material's, and lack a thin layer's confinement, though a monolayer's are those of the lone sheet. A crystal's have r²SCAN's shift from spin–orbit coupling, which nothing else has, and a glass's lie in the tails of its bands. Against 10 measured levels of dangling bonds at Si and SiC under SiO₂, HSE06 was 0.58 eV off on average (28% of the gap). That failed our check, as it did no better between like cases than predicting no change. On Si its +1/0 levels were on average 0.31 eV too low (28%), and its 0/−1 levels 0.13 eV too high (12%). On SiC those of a C adatom over a second-layer C, which may not be the measured centre, were 2.01 eV too high (62%). On the hollow site, which was tried afterwards, its +1/0 level was 0.43 eV too low (13%), and its 0/−1 level 0.92 eV too high (28%). Against 46 measured levels of main-group defects in bulk crystals, placed in the middle of such stacks' channels, HSE06 gave a value for 43, and was 0.13 eV off on average (7% of the gap). That missed our marks, but beat predicting no change between like cases. Against 24 measured levels of transition metals placed likewise, HSE06 was 0.18 eV off on average (13% of the gap). That passed our check. Against 9 measured levels in insulators, which are less surely assigned, HSE06 gave a value for 7, and was 0.54 eV off on average (8% of the insulator's calculated gap), mostly too low. That missed our marks, but beat predicting no change between like cases. Against 36 measured valence offsets at insulators, HSE06 was 0.73 eV off on average (36% of their size), mostly too low. That missed our marks, but beat predicting no change between like cases. HSE06's isotropic hyperfine couplings were a median of 22% from 9 measured ones. That missed our marks, but beat predicting no change between like cases."], "members": [{"member": "in charge 0, 3.9 Å into the amorphous SiO₂ from interface 2, the C face, (000-1), of 4H-SiC under SiO₂; in charge −1, 5.5 Å into the amorphous SiO₂ from interface 2, the C face, (000-1), of 4H-SiC under SiO₂ (started beside O270)", "note": "In HSE06 these atoms have left their sites in the clean stack, by up to 1.5 Å: in charge −1 and −2, Si195. The energies and levels of such a charge include that rearrangement. In HSE06's charge 0, −1 and −2 the defect's rebonding has left C7 short of a bond, about 7 Å away and 0.9 Å into the 4H-SiC from interface 2, the C face, (000-1), of 4H-SiC under SiO₂. In charge −1 an unpaired electron is centred there. A carrier on such an atom counts as staying at the defect, but the place given doesn't follow it there. In HSE06's charge 0 the added atom has displaced one of the stack's own, which leaves O259 as the interstitial. The place given is that one's, but the near atoms are centred on the added atom. In HSE06's charge −1 and −2 the added atom has pushed one of the stack's own over 2 Å away. The place given is the added atom's, and the trap may lie several Å from it. "}, {"member": "in charge 0, 2.0 Å into the amorphous SiO₂ from interface 2, the C face, (000-1), of 4H-SiC under SiO₂; in charge −1, 3.6 Å into the amorphous SiO₂ from interface 2, the C face, (000-1), of 4H-SiC under SiO₂ (started beside O262)", "note": "In HSE06's charge −1 and −2 the defect's rebonding has left C15 short of a bond, about 5 Å away and 1.0 Å into the 4H-SiC from interface 2, the C face, (000-1), of 4H-SiC under SiO₂. In charge −1 an unpaired electron is centred there. A carrier on such an atom counts as staying at the defect, but the place given and the model of the images don't follow it there. A cell of twice the area moves HSE06's energy of charge −2 by +0.30 eV, so the values aren't converged to better than that.", "HSE06": 1.19, "HISS": 1.32, "TASK": 0.23, "r²SCAN": 0.5}, {"member": "in charge 0, 0.6 Å into the amorphous SiO₂ from interface 2, the C face, (000-1), of 4H-SiC under SiO₂; in charge −1, 1.2 Å into the amorphous SiO₂ from interface 2, the C face, (000-1), of 4H-SiC under SiO₂ (started beside O275)", "note": "In HSE06 these two charges are never the lowest together. In HSE06 these atoms have left their sites in the clean stack, by up to 1.6 Å: in charge −1 and −2, O275. The energies and levels of such a charge include that rearrangement. In HSE06's charge −1 and −2 the defect's rebonding has left C7 short of a bond, about 5 Å away and 1.0 Å into the 4H-SiC from interface 2, the C face, (000-1), of 4H-SiC under SiO₂. In charge −1 an unpaired electron is centred there. A carrier on such an atom counts as staying at the defect, but the place given and the model of the images don't follow it there. In HSE06's charge 0, −1 and −2 the added atom has displaced one of the stack's own, which leaves O275 as the interstitial. A cell of twice the area moves HSE06's energy of charge −2 by +0.18 eV, so the values aren't converged to better than that.", "HSE06": 3.07, "HISS": 3.38, "TASK": 2.45, "r²SCAN": 2.4}, {"member": "in charge 0, 0.6 Å into the amorphous SiO₂ from interface 2, the C face, (000-1), of 4H-SiC under SiO₂; in charge −1, 1.2 Å into the amorphous SiO₂ from interface 2, the C face, (000-1), of 4H-SiC under SiO₂ (started beside O256)", "note": "In HSE06 these two charges are never the lowest together.", "HISS": 3.45, "TASK": 2.5, "r²SCAN": 2.46}, {"member": "in charge 0, 0.4 Å into the amorphous SiO₂ from interface 2, the C face, (000-1), of 4H-SiC under SiO₂; in charge −1, 0.8 Å into the amorphous SiO₂ from interface 2, the C face, (000-1), of 4H-SiC under SiO₂ (started beside C8)", "note": "In HSE06 these two charges are never the lowest together.", "HSE06": 3.75, "HISS": 4.13, "TASK": 3.06, "r²SCAN": 3.12}, {"member": "in charge 0, 2.2 Å into the 4H-SiC from interface 2, the C face, (000-1), of 4H-SiC under SiO₂; in charge −1, 2.2 Å into the 4H-SiC from interface 2, the C face, (000-1), of 4H-SiC under SiO₂ (started beside C35)", "note": "In HSE06 these two charges are never the lowest together. In HSE06 these atoms have left their sites in the clean stack, by up to 2.2 Å: in charge +2 and +1, C3. The energies and levels of such a charge include that rearrangement. In HSE06's charge +1, −1 and −2 one of the interface's own C–O bonds has broken (C3–O256), which takes up to two electrons. A level that breaks it may be the stack's own, and not the defect's. In HSE06's charge +2 and +1 the added atom has pushed one of the stack's own over 2 Å away. The place given is the added atom's, and the trap may lie several Å from it.", "HSE06": 2.98, "HISS": 3.29, "TASK": 2.47, "r²SCAN": 2.34}, {"member": "in charge 0, 4.9 Å into the 4H-SiC from interface 2, the C face, (000-1), of 4H-SiC under SiO₂; in charge −1, 4.8 Å into the 4H-SiC from interface 2, the C face, (000-1), of 4H-SiC under SiO₂ (started beside C69)", "note": "In HSE06 these two charges are never the lowest together.", "HSE06": 3.43, "HISS": 3.9, "TASK": 3.21, "r²SCAN": 2.92}]}, {"quantity": "the formation energy of charge 0, in eV, with atoms exchanged with their elements"}, {"quantity": "the level 0/−2, in eV over the valence edge of 4H-SiC", "methods_and_checks": ["Plane-wave PAW DFT, with waves that fade out about a cutoff of 510 eV and end at 561, the one k-point (¼, ¼, ¼) and 0.01 eV of Gaussian smearing. The meta-GGA r²SCAN and the screened hybrid HSE06 each relaxed all the atoms, at a fixed lattice. Each cell is a periodic stack of 200 to 350 atoms or so, and a charge's images are corrected for in a model of layered dielectrics. Each charge has the lowest form that a search found near that site with the charge kept at the defect. Where a level lies outside the stack's gap, one of its charges is only metastable, and may lie several eV over a form that gives its carrier to the bands. A layer's band edges are calculated apart, in the same functional on a k-mesh, and lined up by the potential at its inner atoms. They are the bulk material's, and lack a thin layer's confinement, though a monolayer's are those of the lone sheet. A crystal's have r²SCAN's shift from spin–orbit coupling, which nothing else has, and a glass's lie in the tails of its bands. Against 10 measured levels of dangling bonds at Si and SiC under SiO₂, HSE06 was 0.58 eV off on average (28% of the gap). That failed our check, as it did no better between like cases than predicting no change. On Si its +1/0 levels were on average 0.31 eV too low (28%), and its 0/−1 levels 0.13 eV too high (12%). On SiC those of a C adatom over a second-layer C, which may not be the measured centre, were 2.01 eV too high (62%). On the hollow site, which was tried afterwards, its +1/0 level was 0.43 eV too low (13%), and its 0/−1 level 0.92 eV too high (28%). Against 46 measured levels of main-group defects in bulk crystals, placed in the middle of such stacks' channels, HSE06 gave a value for 43, and was 0.13 eV off on average (7% of the gap). That missed our marks, but beat predicting no change between like cases. Against 24 measured levels of transition metals placed likewise, HSE06 was 0.18 eV off on average (13% of the gap). That passed our check. Against 9 measured levels in insulators, which are less surely assigned, HSE06 gave a value for 7, and was 0.54 eV off on average (8% of the insulator's calculated gap), mostly too low. That missed our marks, but beat predicting no change between like cases. Against 36 measured valence offsets at insulators, HSE06 was 0.73 eV off on average (36% of their size), mostly too low. That missed our marks, but beat predicting no change between like cases. HSE06's isotropic hyperfine couplings were a median of 22% from 9 measured ones. That missed our marks, but beat predicting no change between like cases."], "members": [{"member": "in charge 0, 0.6 Å into the amorphous SiO₂ from interface 2, the C face, (000-1), of 4H-SiC under SiO₂; in charge −2, 1.5 Å into the amorphous SiO₂ from interface 2, the C face, (000-1), of 4H-SiC under SiO₂ (started beside O275)", "note": "In HSE06 these atoms have left their sites in the clean stack, by up to 1.6 Å: in charge −1 and −2, O275. The energies and levels of such a charge include that rearrangement. In HSE06's charge −1 and −2 the defect's rebonding has left C7 short of a bond, about 5 Å away and 1.0 Å into the 4H-SiC from interface 2, the C face, (000-1), of 4H-SiC under SiO₂. In charge −1 an unpaired electron is centred there. A carrier on such an atom counts as staying at the defect, but the place given and the model of the images don't follow it there. In HSE06's charge 0, −1 and −2 the added atom has displaced one of the stack's own, which leaves O275 as the interstitial. A cell of twice the area moves HSE06's energy of charge −2 by +0.18 eV, so the values aren't converged to better than that."}, {"member": "in charge 0, 0.6 Å into the amorphous SiO₂ from interface 2, the C face, (000-1), of 4H-SiC under SiO₂; in charge −2, 1.5 Å into the amorphous SiO₂ from interface 2, the C face, (000-1), of 4H-SiC under SiO₂ (started beside O256)", "HSE06": 2.92, "HISS": 3.31, "TASK": 2.44, "r²SCAN": 2.39}, {"member": "in charge 0, 0.4 Å into the amorphous SiO₂ from interface 2, the C face, (000-1), of 4H-SiC under SiO₂; in charge −2, 0.8 Å into the amorphous SiO₂ from interface 2, the C face, (000-1), of 4H-SiC under SiO₂ (started beside C8)", "HSE06": 3.24, "HISS": 3.69, "TASK": 2.89, "r²SCAN": 2.75}, {"member": "in charge 0, 2.2 Å into the 4H-SiC from interface 2, the C face, (000-1), of 4H-SiC under SiO₂; in charge −2, 2.2 Å into the 4H-SiC from interface 2, the C face, (000-1), of 4H-SiC under SiO₂ (started beside C35)", "note": "In HSE06 these atoms have left their sites in the clean stack, by up to 2.2 Å: in charge +2 and +1, C3. The energies and levels of such a charge include that rearrangement. In HSE06's charge +1, −1 and −2 one of the interface's own C–O bonds has broken (C3–O256), which takes up to two electrons. A level that breaks it may be the stack's own, and not the defect's. In HSE06's charge +2 and +1 the added atom has pushed one of the stack's own over 2 Å away. The place given is the added atom's, and the trap may lie several Å from it.", "HISS": 3.36, "TASK": 2.56, "r²SCAN": 2.46}, {"member": "in charge 0, 4.9 Å into the 4H-SiC from interface 2, the C face, (000-1), of 4H-SiC under SiO₂; in charge −2, 4.4 Å into the 4H-SiC from interface 2, the C face, (000-1), of 4H-SiC under SiO₂ (started beside C69)", "HSE06": 2.8, "HISS": 3.19, "TASK": 2.48, "r²SCAN": 2.35}]}, {"quantity": "the level +1/0, in eV over the valence edge of 4H-SiC", "methods_and_checks": ["Plane-wave PAW DFT, with waves that fade out about a cutoff of 510 eV and end at 561, the one k-point (¼, ¼, ¼) and 0.01 eV of Gaussian smearing. The meta-GGA r²SCAN and the screened hybrid HSE06 each relaxed all the atoms, at a fixed lattice. Each cell is a periodic stack of 200 to 350 atoms or so, and a charge's images are corrected for in a model of layered dielectrics. Each charge has the lowest form that a search found near that site with the charge kept at the defect. Where a level lies outside the stack's gap, one of its charges is only metastable, and may lie several eV over a form that gives its carrier to the bands. A layer's band edges are calculated apart, in the same functional on a k-mesh, and lined up by the potential at its inner atoms. They are the bulk material's, and lack a thin layer's confinement, though a monolayer's are those of the lone sheet. A crystal's have r²SCAN's shift from spin–orbit coupling, which nothing else has, and a glass's lie in the tails of its bands. Against 10 measured levels of dangling bonds at Si and SiC under SiO₂, HSE06 was 0.58 eV off on average (28% of the gap). That failed our check, as it did no better between like cases than predicting no change. On Si its +1/0 levels were on average 0.31 eV too low (28%), and its 0/−1 levels 0.13 eV too high (12%). On SiC those of a C adatom over a second-layer C, which may not be the measured centre, were 2.01 eV too high (62%). On the hollow site, which was tried afterwards, its +1/0 level was 0.43 eV too low (13%), and its 0/−1 level 0.92 eV too high (28%). Against 46 measured levels of main-group defects in bulk crystals, placed in the middle of such stacks' channels, HSE06 gave a value for 43, and was 0.13 eV off on average (7% of the gap). That missed our marks, but beat predicting no change between like cases. Against 24 measured levels of transition metals placed likewise, HSE06 was 0.18 eV off on average (13% of the gap). That passed our check. Against 9 measured levels in insulators, which are less surely assigned, HSE06 gave a value for 7, and was 0.54 eV off on average (8% of the insulator's calculated gap), mostly too low. That missed our marks, but beat predicting no change between like cases. Against 36 measured valence offsets at insulators, HSE06 was 0.73 eV off on average (36% of their size), mostly too low. That missed our marks, but beat predicting no change between like cases. HSE06's isotropic hyperfine couplings were a median of 22% from 9 measured ones. That missed our marks, but beat predicting no change between like cases."], "members": [{"member": "in charge +1, 0.3 Å into the 4H-SiC from interface 2, the C face, (000-1), of 4H-SiC under SiO₂; in charge 0, 0.6 Å into the amorphous SiO₂ from interface 2, the C face, (000-1), of 4H-SiC under SiO₂ (started beside O256)", "note": "In HSE06 these two charges are never the lowest together.", "HSE06": -0.93, "HISS": -0.89, "TASK": -1.33, "r²SCAN": -1.19}, {"member": "in charge +1, 0.3 Å into the 4H-SiC from interface 2, the C face, (000-1), of 4H-SiC under SiO₂; in charge 0, 0.4 Å into the amorphous SiO₂ from interface 2, the C face, (000-1), of 4H-SiC under SiO₂ (started beside C8)", "HSE06": -1.11, "HISS": -1.03, "TASK": -1.7, "r²SCAN": -1.33}, {"member": "in charge +1, 0.9 Å into the 4H-SiC from interface 2, the C face, (000-1), of 4H-SiC under SiO₂; in charge 0, 2.2 Å into the 4H-SiC from interface 2, the C face, (000-1), of 4H-SiC under SiO₂ (started beside C35)", "note": "In HSE06 these atoms have left their sites in the clean stack, by up to 2.2 Å: in charge +2 and +1, C3. The energies and levels of such a charge include that rearrangement. In HSE06's charge +1, −1 and −2 one of the interface's own C–O bonds has broken (C3–O256), which takes up to two electrons. A level that breaks it may be the stack's own, and not the defect's. In HSE06's charge +2 and +1 the added atom has pushed one of the stack's own over 2 Å away. The place given is the added atom's, and the trap may lie several Å from it.", "HSE06": 1.67, "HISS": 2.02, "TASK": 1.56, "r²SCAN": 1.37}, {"member": "in charge +1, 5.2 Å into the 4H-SiC from interface 2, the C face, (000-1), of 4H-SiC under SiO₂; in charge 0, 4.9 Å into the 4H-SiC from interface 2, the C face, (000-1), of 4H-SiC under SiO₂ (started beside C69)", "HSE06": 0.15, "HISS": 0.56, "TASK": -0.3, "r²SCAN": -0.19}], "agreement": {"margin": 0.05, "HISS against HSE06": {"on_each_member's_sign": {"agree": 4, "disagree": 0}, "on_each_pair's_order": {"agree": 6, "disagree": 0}, "mean_difference": 0.22, "mean_absolute_difference_as_percent_of_the_mean_size": 22.8, "mean_absolute_difference_in_changes_between_members_as_percent_of_their_mean_size": 14.6}, "TASK against HSE06": {"on_each_member's_sign": {"agree": 3, "disagree": 1}, "on_each_pair's_order": {"agree": 6, "disagree": 0}, "mean_difference": -0.387, "mean_absolute_difference_as_percent_of_the_mean_size": 40.2, "mean_absolute_difference_in_changes_between_members_as_percent_of_their_mean_size": 15.8}, "r²SCAN against HSE06": {"on_each_member's_sign": {"agree": 3, "disagree": 1}, "on_each_pair's_order": {"agree": 6, "disagree": 0}, "mean_difference": -0.28, "mean_absolute_difference_as_percent_of_the_mean_size": 29.0, "mean_absolute_difference_in_changes_between_members_as_percent_of_their_mean_size": 4.2}}}, {"quantity": "the formation energy of charge +1, in eV, with atoms exchanged with their elements and the Fermi level at the valence edge of 4H-SiC"}, {"quantity": "the level +2/+1, in eV over the valence edge of 4H-SiC", "methods_and_checks": ["Plane-wave PAW DFT, with waves that fade out about a cutoff of 510 eV and end at 561, the one k-point (¼, ¼, ¼) and 0.01 eV of Gaussian smearing. The meta-GGA r²SCAN and the screened hybrid HSE06 each relaxed all the atoms, at a fixed lattice. Each cell is a periodic stack of 200 to 350 atoms or so, and a charge's images are corrected for in a model of layered dielectrics. Each charge has the lowest form that a search found near that site with the charge kept at the defect. Where a level lies outside the stack's gap, one of its charges is only metastable, and may lie several eV over a form that gives its carrier to the bands. A layer's band edges are calculated apart, in the same functional on a k-mesh, and lined up by the potential at its inner atoms. They are the bulk material's, and lack a thin layer's confinement, though a monolayer's are those of the lone sheet. A crystal's have r²SCAN's shift from spin–orbit coupling, which nothing else has, and a glass's lie in the tails of its bands. Against 10 measured levels of dangling bonds at Si and SiC under SiO₂, HSE06 was 0.58 eV off on average (28% of the gap). That failed our check, as it did no better between like cases than predicting no change. On Si its +1/0 levels were on average 0.31 eV too low (28%), and its 0/−1 levels 0.13 eV too high (12%). On SiC those of a C adatom over a second-layer C, which may not be the measured centre, were 2.01 eV too high (62%). On the hollow site, which was tried afterwards, its +1/0 level was 0.43 eV too low (13%), and its 0/−1 level 0.92 eV too high (28%). Against 46 measured levels of main-group defects in bulk crystals, placed in the middle of such stacks' channels, HSE06 gave a value for 43, and was 0.13 eV off on average (7% of the gap). That missed our marks, but beat predicting no change between like cases. Against 24 measured levels of transition metals placed likewise, HSE06 was 0.18 eV off on average (13% of the gap). That passed our check. Against 9 measured levels in insulators, which are less surely assigned, HSE06 gave a value for 7, and was 0.54 eV off on average (8% of the insulator's calculated gap), mostly too low. That missed our marks, but beat predicting no change between like cases. Against 36 measured valence offsets at insulators, HSE06 was 0.73 eV off on average (36% of their size), mostly too low. That missed our marks, but beat predicting no change between like cases. HSE06's isotropic hyperfine couplings were a median of 22% from 9 measured ones. That missed our marks, but beat predicting no change between like cases."], "members": [{"member": "in charge +2, 0.7 Å into the 4H-SiC from interface 2, the C face, (000-1), of 4H-SiC under SiO₂; in charge +1, 0.3 Å into the 4H-SiC from interface 2, the C face, (000-1), of 4H-SiC under SiO₂ (started beside O256)", "note": "In HSE06 these two charges are never the lowest together.", "r²SCAN": 0.1}, {"member": "in charge +2, 1.1 Å into the 4H-SiC from interface 2, the C face, (000-1), of 4H-SiC under SiO₂; in charge +1, 0.9 Å into the 4H-SiC from interface 2, the C face, (000-1), of 4H-SiC under SiO₂ (started beside C35)", "note": "In HSE06 these atoms have left their sites in the clean stack, by up to 2.2 Å: in charge +2 and +1, C3. The energies and levels of such a charge include that rearrangement. In HSE06's charge +1, −1 and −2 one of the interface's own C–O bonds has broken (C3–O256), which takes up to two electrons. A level that breaks it may be the stack's own, and not the defect's. In HSE06's charge +2 and +1 the added atom has pushed one of the stack's own over 2 Å away. The place given is the added atom's, and the trap may lie several Å from it.", "HSE06": 0.9, "HISS": 1.08, "TASK": 0.61, "r²SCAN": 0.44}, {"member": "in charge +2, 5.3 Å into the 4H-SiC from interface 2, the C face, (000-1), of 4H-SiC under SiO₂; in charge +1, 5.2 Å into the 4H-SiC from interface 2, the C face, (000-1), of 4H-SiC under SiO₂ (started beside C69)", "HISS": -0.25, "TASK": -0.46, "r²SCAN": -0.45}]}, {"quantity": "the formation energy of charge +2, in eV, with atoms exchanged with their elements and the Fermi level at the valence edge of 4H-SiC"}]}